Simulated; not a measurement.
{"formula": "Cu7P12S9Cl7", "space_group": "P6_3mc", "property": "relaxed structure and formation energy", "method": {"name": "r²SCAN", "program": "dft", "known_error": "On compounds other than oxides and halides in our tests, it missed measured formation enthalpies by 0.06 eV per atom and volumes by 1.6% on average. Its competing phases and elements may have used any of our builds. Put on one zero, their energies agreed within 0.13 meV per atom in nine of ten, but about one magnetic run in fifty ended in another state."}, "notes": ["A learned potential took the relaxation's first steps, and DFT finished it. No distortion of lower symmetry was looked for, except any that an order of spins or orbitals brings, so the crystal may be unstable against one.", "The hull is built from a list of measured and predicted phases of these elements, in the same method. Most of those were relaxed by a learned potential and then loosely by DFT, which in a few left the potential's cell as it was.", "In our tests the cohesive energies of 22 transition metals missed by 0.4 eV per atom on average, and a compound carries its elements' errors in proportion.", "A label such as Cu1 counts that element's sites, in the structure's order.", "Our list of phases has no other structure of this formula, so none was compared.", "r²SCAN binds monovalent Cu in halides too weakly against divalent Cu and the metal, by 0.3 to 0.5 eV for each Cu atom in our tests against measurement. So it makes the real CuCl, CuBr and CuI unstable, and halides with less Cu too stable.", "r²SCAN puts Cu's and Ag's filled d levels too high, so such a compound's gap is typically 0.6 to 1.1 eV too narrow, and can close."], "structure": {"cell": {"a": 16.599, "c": 6.252}, "sites": [["Cu", "2b", "1/3", "2/3", 0], ["Cu", "6c", 0.0788, 0.9212, 0.0458], ["Cu", "6c", 0.4552, 0.5448, 0.5525], ["P", "6c", 0.1488, 0.8512, 0.1593], ["P", "6c", 0.2605, 0.7395, 0.135], ["P", "12d", 0.1675, 0.4751, 0.4238], ["S", "6c", 0.2031, 0.7969, 0.9318], ["S", "12d", 0.0702, 0.3373, 0.3515], ["Cl", "2b", "1/3", "2/3", 0.6389], ["Cl", "6c", 0.0733, 0.9267, 0.6732], ["Cl", "6c", 0.4697, 0.5303, 0.9144]], "relaxed_in": "r²SCAN", "before_relaxation": {"source": "a calculated one from the Materials Project", "space_group": "P6_3mc", "cell": {"a": 16.77, "c": 6.289}, "sites": [["Cu", "2b", "1/3", "2/3", 0], ["Cu", "6c", 0.0793, 0.9207, 0.0487], ["Cu", "6c", 0.4559, 0.5441, 0.5606], ["P", "6c", 0.1496, 0.8504, 0.1662], ["P", "6c", 0.2607, 0.7393, 0.1419], ["P", "12d", 0.1682, 0.4759, 0.4313], ["S", "6c", 0.2037, 0.7963, 0.94], ["S", "12d", 0.0718, 0.3391, 0.3583], ["Cl", "2b", "1/3", "2/3", 0.6379], ["Cl", "6c", 0.0734, 0.9266, 0.6758], ["Cl", "6c", 0.4697, 0.5303, 0.9218]]}}, "values": {"formation_energy_eV_per_atom": -0.428, "energy_above_hull_meV_per_atom": 1, "cohesive_energy_eV_per_atom": 3.39, "band_gap_eV": 1.7, "gap_is_direct": false, "least_direct_gap_eV": 1.91, "density_g_per_cm3": 3.01, "volume_Å3_per_atom": 21.31, "magnetic_order": "none", "dimensions_of_bonding": 3, "is_polar": true, "nearest_neighbours_Å": {"P–S": 2.08, "Cu–P": 2.13, "Cu–Cl": 2.26}, "neighbours": {"Cu1": "1 Cl at 2.26 Å and 3 P at 2.26 Å [CuClP₃ tetrahedron]", "Cu2": "1 P at 2.13 Å and 3 Cl at 2.33 Å [CuPCl₃ tetrahedron, angles 103 to 113°]", "Cu3": "2 P at 2.27 Å and 2 Cl at 2.30 and 2.33 Å [CuP₂Cl₂ tetrahedron, angles 101 to 116°]", "P1": "3 S at 2.11 Å and 1 Cu at 2.13 Å", "P2 and P3": "1 S at 2.08 to 2.09 Å, 2 P at 2.25 to 2.33 Å and 1 Cu at 2.26 to 2.27 Å", "S1 and S2": "2 P at 2.08 to 2.11 Å (100 to 102° apart)", "Cl1": "1 Cu at 2.26 Å", "Cl2": "3 Cu at 2.33 Å", "Cl3": "2 Cu at 2.30 and 2.33 Å (122° apart)"}, "shortest_distances_of_other_pairs_Å": {"Cu–Cu": 3.86}, "lowest_mixture_of_other_formulas": [{"formula": "Cu3P8S6Cl3", "space_group": "Pnma", "share_of_atoms": 0.348, "formation_energy_eV_per_atom": -0.376, "structure_is_from": "the Materials Project"}, {"formula": "Cu3PS4", "space_group": "Pmn2_1", "share_of_atoms": 0.306, "formation_energy_eV_per_atom": -0.372, "structure_is_from": "the Materials Project"}, {"formula": "PCl3", "space_group": "P2_12_12_1", "share_of_atoms": 0.197, "formation_energy_eV_per_atom": -0.821, "structure_is_by_analogy": true}, {"formula": "Cu2P7", "space_group": "C2/m", "share_of_atoms": 0.149, "formation_energy_eV_per_atom": -0.154, "structure_is_from": "the Materials Project"}], "energy_above_that_mixture_meV_per_atom": 1}, "notes_on_the_results": {"notes": ["Through its 1 Cl, Cu1 shares no corner. Through its 3 Cl, Cu2 shares corners with 6 Cu (Cu–Cl–Cu 112 to 115°). Through its 2 Cl, Cu3 shares corners with 2 Cu (Cu–Cl–Cu 122°). Through its 3 S, P1 shares corners with 3 P (P–S–P 100 to 102°). Through their 1 S, P2 and P3 each share a corner with 1 P (P–S–P 100 to 102°).", "The formation energy is relative to fcc Cu, black P (measured enthalpies usually start from red P or else from white P, which lies higher), orthorhombic S₈ and Cl₂ molecules.", "The relaxed crystal is itself among the listed phases, one from the Materials Project, and the Materials Project or the COD lists a sample in its space group.", "No moments survive from a start with parallel spins.", "The band gap is indirect, from Γ to a point near k = (0, 0, 0.45). The least direct gap lies at a point near k = (0, 0, 0.36). Here k is in the reciprocal axes of the conventional cell."]}, "run_times": {"relaxation_and_ground_state": ["The learned potential PET-MAD, first guess at the structure, which DFT may not use (70 atoms): 18 s on 4 vCPUs (AMD EPYC).", "r²SCAN single point, 2 runs (70 atoms): 47 s (16 k-points, spin-polarised) and 78 s (54 k-points) on 16 vCPUs (Intel Xeon).", "r²SCAN relaxation (70 atoms, 16 k-points, 5 steps): 67 s on 16 vCPUs (Intel Xeon).", "r²SCAN single point with band energies, 3 runs (70 atoms, 16 k-points): from 49 s (bands at 22 k-points) to 2.1 min (bands at 31 k-points) on 16 vCPUs, summing to 4.4 min.", "Together these used 2.1 vCPU-hours."]}}